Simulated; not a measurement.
{"formula": "La2PdCu2", "space_group": "C2/m", "property": "optical response and colour of a metal", "method": {"name": "r²SCAN", "program": "dft", "known_error": "In our tests on 21 metals, its reflectance near 633 nm missed the measured one by 4 percentage points in the median, but by 19 to 28 in copper, TiN and AuAl₂, and in an earlier test by 38 in VN."}, "notes": ["The spectrum is that of independent particles, without local fields or spin–orbit coupling. The free electrons' damping isn't calculated, but taken as 0.1 eV. The transitions between bands are smeared by 0.1 eV, and their lifetimes, which would smooth peaks and dips, are left out.", "A reflectance is a flat surface's at normal incidence, and the colour is that of its mirror reflection in daylight. They and ε are means over polarisations. The film is free-standing and has that mean ε, and the sunlight is AM1.5G. The sphere is far smaller than the wavelength, and a value for a range is a mean over photon energy. The dip is the lowest clear local minimum from 390 to 750 nm, and its place is only rough.", "r²SCAN puts the filled d bands of Cu too high, so any transitions from them begin too low, in a true metal by some tenths of an eV. r²SCAN misplaces the f levels of La, so the transitions from or to them are unreliable.", "The lowest plasmon is taken as the first energy at which ε₁ rises through zero with an ε₂ under 2, or under 5 if that zero is sharp. The strongest peak of energy loss can lie far higher. Over 8 eV ε₁ often grazes zero, so the plasmon can be many eV wide, and another zero could have counted. Its energy hasn't been tested against measurement."], "values": {"unscreened_plasma_energy_of_free_electrons_eV": 2.88, "least_unscreened_plasma_energy_over_polarisations_eV": 2.47, "polarisation_of_plasmon_and_onset": "in the direction in which the crystal conducts best", "lowest_plasmon_eV": 10.68, "interband_onset_eV": null, "reflectance_percent": {"450 nm": 42, "550 nm": 47, "633 nm": 58, "650 nm": 61}, "permittivity_at_633_nm": {"ε1": -6.4, "ε2": 11}, "dip_in_reflectance": {"wavelength_nm": 480, "reflectance_percent": 42}, "interband_ε2": {"0.5 eV": 86, "0.75 eV": 55, "1 eV": 37, "1.25 eV": 31, "1.5 eV": 24, "2 eV": 11, "3 eV": 11, "5 eV": 6.0}, "plasmonic_quality_−ε1/ε2_at_633_nm": 0.56, "colour_CIELAB": {"L*": 75, "a*": 7, "b*": 7, "C*": 9}, "sunlight_absorbed_by_an_opaque_piece_percent": 40, "daylight_through_a_10_nm_film_percent": 39, "width_of_hyperbolic_range_eV": 0.0, "absorption_of_a_small_sphere_in_water_um2_per_um3": {"400 to 700 nm": 22, "700 to 1350 nm": 5.2}, "mean_interband_ε2_from_800_to_2500_nm": 43}, "structure": {"cell": {"a": 10.752, "b": 4.177, "c": 11.597, "beta": 117.19}, "sites": [["La", "4i", 0.0522, 0, 0.3596], ["La", "4i", 0.1974, 0, 0.114], ["Pd", "4i", 0.2698, 0, 0.6833], ["Cu", "4i", 0.3768, 0, 0.4241], ["Cu", "4i", 0.4854, 0, 0.1069]], "relaxed_in": "r²SCAN", "starting_structure": "a calculated one from the Alexandria database"}, "ground_state": {"method": "r²SCAN", "program": "dft", "energy_above_hull_meV_per_atom": 42, "magnetic_order": "none"}, "notes_on_the_results": {"notes": ["The free electrons' plasma energy is 2.88 eV (3.4 along b, 2.7 at 53° from c and 2.5 at 26° from a). The plasmon is given for light polarised in the direction in which the crystal conducts best. With the transitions between bands, the lowest plasmon lies at 10.68 eV, where that polarisation's ε₁ rises through zero and ε₂, with the free electrons' part, is 0.91.", "For light polarised in the direction in which the crystal conducts best, the ε₂ of the transitions between bands is already over 1 at 0.3 eV, the lowest energy that is looked at, so no onset is given. A clear window, in which it stays under 1 just above the plasmon, is looked for only where the plasmon lies under 5 eV.", "At 633 nm, depending on the polarisation, the reflectance runs from 54 to 63%, a contrast of 10 points by the unrounded values.", "The absorption of a small sphere of it in water has no strong, clear peak between 0.5 and 5 eV, but rises to 86 μm² per μm³ by 5 eV. The sphere's plasmon needs ε₁ near −3.5 and a small ε₂.", "From 2.36 eV to 3.47 eV, ε₁ is negative for one polarisation and positive for another. But to count as hyperbolic it has to be larger in size than ε₂ in both, and no such range is 0.05 eV wide. Within that stretch it comes nearest at 2.49 eV, where ε is −1.7 + 10i along b and 1.5 + 9.2i at 15° from c."]}, "run_times": {"this_property": ["r²SCAN single point with independent-particle optics (10 atoms, 288 k-points, 144-point k-mesh for the optics, 204 bands, k·p interpolation between the k-points): 71 s on 16 vCPUs (AMD EPYC)."]}}